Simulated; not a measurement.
{"formula": "Y2Co3Sn5", "space_group": "Cmc2_1", "property": "orbital make-up of the electronic states", "method": {"name": "r²SCAN, with Löwdin's projections of the states", "program": "our DFT code", "known_error": "In our tests on 61 crystals, our DFT code and VASP agreed within 0.05 eV on a centre and 1 point on a share nine times in ten, but another choice of orbitals often changes a share by 10 to 60% of itself, and typically moves a centre by 0.1 eV, or by 0.3 for an early metal's d and 0.7 for a metal's p."}, "notes": ["Our DFT code projects the states on free atoms' orbitals, made orthogonal by Löwdin's method, and our own script averages over energy, so counts and shares are approximate.", "A shell's centre is the mean energy of the middle 80% of its filled states, over all its element's atoms, and its marks are the means around their 10% and 90% points. Its count includes its share of the bonds, so a formally empty shell has one too.", "Energies are from the Fermi level, and states are counted down to −12 eV, or −17 for Y 4d, Sn 5s and Sn 5p. A shell may have gaps between its marks, so its centre is a mean and needn't be a level. Weight in a distant band can pull a mark far out, and the centre too.", "Densities of states are of both spins, and are converged to about 5%, except beside narrow peaks and in dips. Those at the Fermi level are averaged over about 0.1 eV, so beside a steep edge they take in its tail.", "The rest of the states lies in shells that aren't named, such as most elements' outer s, or in no orbital, as between the atoms. Most metals' empty p shells aren't projected on, so their neighbours' counts and shares take in part of that weight.", "The d shell of Y is wide enough to take in part of the neighbours' states, so its weight in the filled states and at the Fermi level can be too high.", "These states are calculated without spin–orbit coupling, which would split Sn 5p.", "The remaining notes are on the crystal's structure and ground state.", "r²SCAN puts the magnetic metals Cr, Fe and Co too low in energy beside many of their compounds, so one that has been made can seem unstable, most of all where that element is among its competing phases.", "r²SCAN can give a metal moments that are too large, or that the real one lacks, and can choose the wrong order."], "caution": "The crystal's structure or ground state is in some doubt; see the notes after the results.", "structure": {"cell": {"a": 4.264, "b": 25.959, "c": 7.134}, "sites": [["Y", "4a", 0, 0.0258, 0], ["Y", "4a", 0, 0.3273, 0.0161], ["Co", "4a", 0, 0.1062, 0.7414], ["Co", "4a", 0, 0.2776, 0.5236], ["Co", "4a", 0, 0.4502, 0.778], ["Sn", "4a", 0, 0.0943, 0.377], ["Sn", "4a", 0, 0.2036, 0.8127], ["Sn", "4a", 0, 0.2133, 0.2335], ["Sn", "4a", 0, 0.3785, 0.4966], ["Sn", "4a", 0, 0.4514, 0.1653]], "relaxed_in": "r²SCAN", "starting_structure": "a calculated one from the Alexandria database"}, "values": {"filled_shells": {"Y 4d": {"electrons_per_atom": 2.3, "centre_eV": -2.49, "lower_mark_eV": -7.3, "upper_mark_eV": -0.4}, "Co 3d": {"electrons_per_atom": 8.0, "centre_eV": -1.4, "lower_mark_eV": -2.9, "upper_mark_eV": -0.5}, "Sn 5s": {"electrons_per_atom": 1.4, "centre_eV": -7.62, "lower_mark_eV": -10.0, "upper_mark_eV": -3.2}, "Sn 5p": {"electrons_per_atom": 2.8, "centre_eV": -3.18, "lower_mark_eV": -7.1, "upper_mark_eV": -0.8}}, "states_at_the_fermi_level_per_eV_per_atom": 0.55, "mean_states_per_eV_per_atom_in_ranges_from_the_fermi_level": {"−1.5 to 0 eV": 1.32, "−0.3 to 0 eV": 0.65, "0 to 0.3 eV": 0.37, "0 to 1.5 eV": 0.41}, "shares_at_the_fermi_level_percent": {"Co 3d": 53, "Sn 5p": 22, "Y 4d": 16, "Sn 5s": 3, "the rest": 6}, "states_at_the_fermi_level_per_eV_per_atom_of_its_element": {"Y 4d": 0.44, "Co 3d": 0.96, "Sn 5s": 0.036, "Sn 5p": 0.24}}, "ground_state": {"method": "r²SCAN", "program": "our DFT code", "energy_above_hull_meV_per_atom": 83, "magnetic_order": "antiferromagnetic"}, "notes_on_the_results": {"notes": ["Within 1.5 eV of the Fermi level the density of states, per eV and atom and averaged over about 0.1 eV, is highest (1.96) at −1.15 eV. It stays above half of that from −2.03 to −0.38 eV, which reaches beyond those 1.5 eV. Within 1.5 eV of the Fermi level it is lowest (0.23) at +0.80 eV.", "The remaining notes are on the crystal's structure and ground state.", "Learned potentials relaxed some other structures of this formula and put them higher, and DFT didn't calculate them, so one may still be lower.", "In its magnetic order, a distortion shifts atoms by up to 0.02 Å, which is averaged out in the structure that is given."]}, "run_times": {"this_property": ["Our DFT code, r²SCAN single point with density of states (40 atoms, 75 k-points, 360-point k-mesh for the density of states, spin-polarised): 44 min on 16 vCPUs (Intel Xeon)."]}}